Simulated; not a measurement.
{"formula": "LuFeO3", "space_group": "Pnma", "property": "relaxed structure and formation energy", "method": {"name": "r²SCAN+U (U = 2.5 eV on Fe)", "program": "dft", "known_error": "On oxides and halides with a U in our tests, it missed measured formation enthalpies by 0.03 eV per atom and volumes by 1% on average. Its competing phases and elements may have used any of our builds. Put on one zero, their energies agreed within 0.13 meV per atom in nine of ten, but about one magnetic run in fifty ended in another state."}, "notes": ["A learned potential took the relaxation's first steps, and DFT finished it. No distortion of lower symmetry was looked for, except any that an order of spins or orbitals brings, so the crystal may be unstable against one.", "The hull is built from a list of measured and predicted phases of these elements, in the same method. Most of those were relaxed by a learned potential and then loosely by DFT, which in a few left the potential's cell as it was.", "The energies of the metals with a U, and of O₂, F₂ and Cl₂, each have a shift that is fitted to measured formation enthalpies.", "A label such as O1 counts that element's sites, in the structure's order.", "The formation energy is relative to hcp Lu (ferromagnetic in r²SCAN, unlike the real metal; the moments lower that metal by about 25 meV per Lu atom), Fe's fitted energy and O₂'s fitted energy.", "In our tests on oxides, the gap in r²SCAN with a U missed measured ones by 0.5 eV on average, and was about as often too wide as too narrow.", "r²SCAN+U can choose the wrong magnetic order, or give one to a crystal that really has none."], "structure": {"cell": {"a": 5.553, "b": 7.588, "c": 5.204}, "sites": [["Lu", "4c", 0.0717, 0.25, 0.478], ["Fe", "4a", 0, 0, 0], ["O", "4c", 0.4519, 0.25, 0.6244], ["O", "8d", 0.1933, 0.5633, 0.6896]], "relaxed_in": "r²SCAN+U (U = 2.5 eV on Fe)", "before_relaxation": {"source": "a measured one from the Crystallography Open Database", "space_group": "Pnma", "cell": {"a": 5.547, "b": 7.565, "c": 5.213}, "sites": [["Lu", "4c", 0.0715, 0.25, 0.48], ["Fe", "4a", 0, 0, 0], ["O", "4c", 0.4539, 0.25, 0.6199], ["O", "8d", 0.1929, 0.5621, 0.6893]]}}, "values": {"formation_energy_eV_per_atom": -2.837, "energy_above_hull_meV_per_atom": 0, "band_gap_eV": 2.74, "gap_is_direct": true, "least_direct_gap_eV": 2.74, "density_g_per_cm3": 8.44, "volume_Å3_per_atom": 10.96, "magnetic_order": "antiferromagnetic", "kind_of_order_is_decided_in_this_method": true, "net_moment_μB_per_formula_unit": 0.0, "dimensions_of_bonding": 3, "is_polar": false, "nearest_neighbours_Å": {"Fe–O": 2.0, "Lu–O": 2.17}, "neighbours": {"Lu": "8 O at 2.17 to 2.71 Å [1 more O at 3.21 Å]", "Fe": "6 O (2 at 2.00, 2 at 2.02 and 2 at 2.03 Å) [FeO₆ octahedron]", "O1": "2 Fe at 2.02 Å and 2 Lu at 2.17 and 2.24 Å", "O2": "2 Fe at 2.00 and 2.03 Å and 3 Lu (1 at 2.22, 1 at 2.44 and 1 at 2.71 Å)"}, "shortest_distances_of_other_pairs_Å": {"Lu–Fe": 3.04, "Lu–Lu": 3.65, "Fe–Fe": 3.79}, "lowest_mixture_of_other_formulas": [{"formula": "Fe2O3", "space_group": "R-3c", "share_of_atoms": 0.5, "formation_energy_eV_per_atom": -1.703, "structure_is_from": "the Materials Project"}, {"formula": "Lu2O3", "space_group": "Ia-3", "share_of_atoms": 0.5, "formation_energy_eV_per_atom": -3.949, "structure_is_from": "the Materials Project"}], "energy_above_that_mixture_meV_per_atom": -11}, "measured": ["Measured at an unlisted temperature: a = 5.547 Å, b = 7.565 Å and c = 5.213 Å (Marezio et al., Acta Crystallographica B 26, 2008, 1970; COD 2107090). The relaxed volume is 0.2% larger. In the measured cell, the relaxed fractional coordinates put every atom within 0.03 Å of its measured place.", "The measured optical gap is 2.06 eV, taking the gap as direct, at an unstated temperature, from a Tauc plot of absorbance, on a powder, taken here to be of the form with space group Pnma (Wang et al., Molecules, 2023).", "The measured magnetic order is antiferromagnetic, canted, with a weak net moment (quoted by Nikitin et al., arXiv:1808.01269, 2018).", "The measured Néel temperature is 620 K (quoted by Wang et al., arXiv:1209.3293, 2012).", "The measured direction of the moments is along the 5.2 Å axis (quoted by Bazaliy et al., arXiv:cond-mat/0503060, 2005).", "A real order can be non-collinear, or repeat over a longer distance than any of the few arrangements that are calculated.", "Measured: band gap 2.06 eV (orthorhombic perovskite, powder, UV-vis absorbance).", "Measured: density 8.46 g/cm³ (single crystal, X-ray density, X-ray diffraction).", "Measured: optical gap 2.06 eV (orthorhombic perovskite, powder, UV-visible absorbance).", "Measured: saturation moment per atom 0.0108 μB (orthoferrite, in a saturating field, weak ferromagnetic moment of canted antiferromagnet).", "Measured: volume 10.94 Å³/atom (diffraction)."], "notes_on_the_results": {"notes": ["Through its 8 O, Lu shares faces with 2 Fe, edges with 4 Lu and 4 Fe, and corners with 6 Lu and 2 Fe. Through its 6 O, Fe shares faces with 2 Lu, edges with 4 Lu, and corners with 2 Lu and 6 Fe (Fe–O–Fe 139 to 142°).", "Another structure of this formula, one from the Materials Project in space group P6_3cm, is level with the crystal, and its volume is about 10% larger.", "The relaxed crystal is itself among the listed phases, one from the Materials Project, and the Materials Project or the COD lists a sample in its space group.", "Occupations of the d shells' natural orbitals, out of 1 for each spin, with U = 2.5 eV on Fe: Fe, majority 1.00 × 3, 0.99 × 2 and minority 0.28, 0.27, 0.10, 0.09 × 2.", "The band gap is direct, at the zone-boundary point k = (0, 0.5, 0.5). Here k is in the reciprocal axes of the conventional cell."]}, "run_times": {"relaxation_and_ground_state": ["r²SCAN+U single point, 15 runs (20 atoms): from 12 s (54 k-points, light settings) to 45 s (54 k-points, spin-polarised) on 4 vCPUs (AMD EPYC), summing to 6.3 min.", "r²SCAN+U single point, 15 runs (spin-polarised): from 15 s (20 atoms, 54 k-points, light settings) to 69 s (40 atoms, 24 k-points, light settings) on 16 vCPUs, summing to 6.6 min.", "r²SCAN+U relaxation, 3 runs (20 atoms, spin-polarised): from 14 s (54 k-points, 6 steps) to 77 s (200 k-points, 10 steps) on 16 vCPUs (AMD EPYC), summing to 1.9 min.", "r²SCAN+U search for the lowest filling of the orbitals (20 atoms, 18 k-points, spin-polarised, light settings): 44 s on 4 vCPUs (AMD EPYC).", "r²SCAN+U single point with band energies, 2 runs (20 atoms, 200 k-points, spin-polarised): 27 s (bands at 35 k-points) and 39 s (bands at 101 k-points) on 16 vCPUs (AMD EPYC).", "Together these used 3.0 vCPU-hours."]}}